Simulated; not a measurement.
{"formula": "ScIr2", "space_group": "Fd-3m", "property": "a structure, formation energy and energy above competing phases from up to four learned potentials", "method": {"name": "a look by learned potentials, starting from the crystal as relaxed in r²SCAN", "program": "UPET 0.3.1; MACE 0.3.16; ASE 3.30", "run_in": "the learned potential PET-MAD", "as_run": ["Learned potentials relaxed the crystal again, with its symmetry kept, so the structure and all values here come from their relaxations and not from DFT's. They give no moments and no gap. This is PET-MAD's structure."], "in_general": "Up to four learned potentials, and not DFT, relax the crystal, its elements and its likeliest competing phases: PET-MAD 1.6 and PET-OMATPES, which learned r²SCAN, and PET-OMat and MACE-MPA-0, which learned PBE. The first that suits it gives the values. None has dispersion or tells magnetic orders apart. For nine in ten dense, nonmagnetic crystals, volume was within 1% of r²SCAN's, and energy above competing phases within 25 meV per atom. ASE relaxes each structure, and our own scripts compare their energies. A gas is taken as a solid, with a fixed correction to r²SCAN's gas in the potentials that learned that functional."}, "notes": ["potential | learned from | space group | volume (Å³ per atom) | formation energy (eV per atom) | height above the lowest mixture (meV per atom) | height above the formula's lowest other listed structure (meV per atom)", "Fixed settings of the potentials' relaxations of a crystal and its competing phases, unless a run says otherwise: BFGS moves the atoms and the cell together, in steps of up to 0.15 Å, until the forces are under 0.003 eV/Å or ten energies in a row lie within 0.04 meV per atom. It stops after 300 steps, or fewer in a cell of over 20 atoms, and has then settled only if its energy moved by under 2 meV per atom in the last fifth of those steps."], "values": {"volume_in_a_learned_potential_at_its_own_relaxed_structure_in_Å³_per_atom": 16.59, "formation_energy_in_a_learned_potential_at_its_own_relaxed_structures_in_eV_per_atom": -0.825, "energy_above_competing_phases_in_a_learned_potential_at_its_own_relaxed_structures_in_meV_per_atom": 8}, "structure": {"origin_choice": 2, "cell": {"a": 7.359}, "sites": [["Sc", "8a", 0.125, 0.125, 0.125], ["Ir", "16d", 0.5, 0.5, 0.5]], "relaxed_in": "r²SCAN", "starting_structure": "a measured one from the Crystallography Open Database"}, "notes_on_the_results": {"notes": ["Learned potentials relaxed the crystal again, with its symmetry kept, so the structure and all values here come from their relaxations and not from DFT's. They give no moments and no gap. This is PET-MAD's structure.", "Relaxed ScIr₂: space group Fd-3m, 6 atoms in the primitive cell, 16.59 Å³ per atom, 14.33 g/cm³", "{\"group\": \"Fd-3m\", \"origin\": 2, \"cell\": {\"a\": 7.356}, \"sites\": [[\"Sc\", \"8a\", 0.125, 0.125, 0.125], [\"Ir\", \"16d\", 0.5, 0.5, 0.5]]}", "Neighbours: Sc has 12 Ir at 3.05 Å and 4 Sc at 3.19 Å. Ir has 6 Ir at 2.60 Å and 6 Sc at 3.05 Å [icosahedron].", "PET-MAD | r²SCAN | Fd-3m | 16.59 | −0.825 | −2 | 8", "PET-OMATPES | r²SCAN | Fd-3m | 16.69 | −0.808 | 16 | 32", "PET-OMat | PBE | Fd-3m | 16.93 | −0.749 | −1 | 29", "MACE-MPA-0 | PBE | Fd-3m | 16.76 | −0.743 | 3 | 39", "Each potential's energies are on its own scale. It relaxed the elements too, and the listed phases that were likeliest to compete: 3 compounds of other formulas and one other structure of this formula. In PET-MAD the energy above these competing phases is 8 meV per atom, which is the height above the lowest other listed structure.", "In each potential, the lowest mixture is 67% ScIr₃ (from the Materials Project, space group Pm-3m) and 33% ScIr (from the Materials Project, space group Pm-3m), by atoms. In each potential, the formula's lowest other listed structure is ScIr₂ (from OQMD, space group P6_3/mmc).", "Relaxing the crystal took 2 steps in PET-MAD, 2 steps in PET-OMATPES (from PET-MAD's result), 3 steps in PET-OMat and 2 steps in MACE-MPA-0."]}, "run_times": {"this_calculation": ["The learned potentials MACE-MPA-0, PET-MAD, PET-OMat and PET-OMATPES, relaxation in each, 9 runs: from 12 s (6 atoms) to 33 s (8 atoms) on 4 vCPUs (AMD EPYC), summing to 3.5 min."]}}